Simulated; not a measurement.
{"formula": "KAs4O6I", "space_group": "P6/mmm", "property": "Bader charges", "method": {"name": "r²SCAN+rVV10, with Bader's analysis of the density", "program": "our DFT code", "known_error": "In our tests on over 100 crystals, our DFT code's and VASP's mean charges of an element differed by 0.01 e in the median, and by about 0.3 e at most, in perchlorates, where our DFT code's match a calculation with all the electrons."}, "notes": ["A Bader charge is not an oxidation state: in a salt it's usually smaller, and in an alloy it also counts how the atoms share the space.", "Our own script averages the atoms' charges, and gives any maximum of the density on a bond between two like atoms of a non-metal or metalloid to those atoms.", "The values leave out spin–orbit coupling.", "The remaining notes are on the crystal's structure and ground state.", "The gap in r²SCAN+rVV10 is typically 20 to 30% too narrow, by our tests."], "values": {"mean_charges_e": {"K": 0.91, "As": 1.73, "O": -1.2, "I": -0.6}, "mean_basin_volumes_Å3": {"K": 20.6, "As": 15.6, "O": 15.3, "I": 42.4}}, "structure": {"cell": {"a": 5.276, "c": 9.009}, "sites": [["K", "1a", 0, 0, 0], ["As", "4h", "1/3", "2/3", 0.2837], ["O", "6i", 0.5, 0, 0.1755], ["I", "1b", 0, 0, 0.5]], "relaxed_in": "r²SCAN+rVV10", "starting_structure": "a measured one from the Crystallography Open Database"}, "ground_state": {"method": "r²SCAN+rVV10", "program": "our DFT code", "energy_above_hull_meV_per_atom": 0, "magnetic_order": "none"}, "run_times": {"this_property": ["Our DFT code, r²SCAN+rVV10 single point with Bader charges (12 atoms, 196 k-points): 16 s on 4 vCPUs (AMD EPYC)."]}}